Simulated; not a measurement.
{"formula": "TlInTe2", "space_group": "I4/mcm", "property": "relaxed structure and ground state", "method": {"name": "optB86b-vdW", "program": "VASP 6.6.1", "in_general": "The crystal is relaxed with density functional theory in VASP, a plane-wave PAW code, using optB86b-vdW, a nonlocal van der Waals functional, with spin. DFT starts from a learned potential's guess (PET-MAD or PET-OMat) where that lies near the starting structure, and from the starting structure too where the guess goes far. A few collinear magnetic orders are tried wherever a moment survives, and the relaxation keeps the starting symmetry unless such an order lowers it. All this is at 0 K, for perfectly ordered crystals, without zero-point energy, spin–orbit coupling or a Hubbard U. VASP gives the energies, forces and stresses, and our own optimiser moves the atoms and the cell, with the stress corrected for the finite cutoff.", "as_run": ["These runs have the PAW file Te_sv_GW, which has Te's 4s, 4p and 4d shells in the valence, though most of our runs in VASP freeze those."], "caveats": ["Spin–orbit coupling, which is left out, may narrow or close this gap. In our tests on 202 insulators with thallium, pooled over methods from PBE and r²SCAN to hybrids and G₀W₀, it took 0.15 eV off the gap in the median, and up to 1.0."]}, "structure": {"cell": {"a": 8.516, "c": 7.234}, "sites": [["Tl", "4a", 0, 0, 0.25], ["In", "4b", 0, 0.5, 0.25], ["Te", "8h", 0.1828, 0.6828, 0]], "relaxed_in": "optB86b-vdW", "starting_structure": "a measured one from the Crystallography Open Database", "before_relaxation": {"space_group": "I4/mcm", "cell": {"a": 8.478, "c": 7.185}, "sites": [["Tl", "4a", 0, 0, 0.25], ["In", "4b", 0, 0.5, 0.25], ["Te", "8h", 0.18, 0.68, 0]]}}, "values": {"volume_Å3_per_atom": 32.79, "density_g_per_cm3": 7.27, "formation_energy_eV_per_atom": -0.358, "band_gap_eV": 0.33, "least_direct_gap_eV": 0.61, "magnetic_order": "none"}, "measured": ["Measured at an unlisted temperature: a = 8.478 Å and c = 7.185 Å (Banys et al., Materials Letters 9, 269, 1990; COD 1537729). The relaxed volume is 1.6% larger. In the measured cell, the relaxed fractional coordinates put every atom within 0.04 Å of its measured place."], "notes_on_the_results": {"notes": ["Relaxed TlInTe₂: space group I4/mcm, 8 atoms in the primitive cell, 32.79 Å³ per atom, 7.27 g/cm³", "Neighbours: Tl has 8 Te at 3.60 Å and 2 Tl at 3.62 Å. In has 4 Te at 2.85 Å [InTe₄ tetrahedron, angles 101 to 114°]. Te has 2 In at 2.85 Å (79° apart) and 4 Tl at 3.60 Å. The shortest In–In distance is 3.62 Å.", "Formation energy: −0.358 eV per atom, from hcp Tl (space group P6_3/mmc), tetragonal In (space group I4/mmm) and trigonal Te (space group P3_121).", "Magnetism: no moments survive from a start with parallel spins.", "Band gap (optB86b-vdW): 0.33 eV, indirect, from the zone-boundary point k = (1, 0, 0) to a point near k = (0.5, 0.5, 0.26). The least direct gap is 0.61 eV, at a point near k = (0, 0, 0.86). Spin–orbit coupling, which is left out, may narrow or close this gap. In our tests on 202 insulators with thallium, pooled over methods from PBE and r²SCAN to hybrids and G₀W₀, it took 0.15 eV off the gap in the median, and up to 1.0. Here k is in the reciprocal axes of the conventional cell.", "These runs have the PAW file Te_sv_GW, which has Te's 4s, 4p and 4d shells in the valence, though most of our runs in VASP freeze those."]}, "run_times": {"this_calculation": ["VASP, optB86b-vdW single point (8 atoms, 3×3×3 k-mesh, spin-polarised, light settings): 2.1 min on 16 vCPUs (AMD EPYC).", "The learned potential PET-OMat, finite-difference Hessian to precondition DFT's relaxation, 2 runs (8 atoms): 9 to 16 s each on 4 vCPUs.", "VASP, optB86b-vdW relaxation, 2 runs (8 atoms): 5.2 min (72 k-points, 3 steps) and 5.5 min (3×3×3 k-mesh, 4 steps) on 16 vCPUs (AMD EPYC).", "VASP, optB86b-vdW single point with band energies (8 atoms, 72 k-points, bands at 105 k-points): 8.3 min on 16 vCPUs (AMD EPYC).", "Together these used 5.7 vCPU-hours."]}}